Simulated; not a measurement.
{"formula": "Cu3SbSe3", "space_group": "Pnma", "property": "the gap and the moments in a hybrid functional", "method": {"name": "a hybrid functional, starting from the crystal as relaxed in r²SCAN", "program": "dft", "settings": {"hybrid": "B3LYP"}, "run_in": "B3LYP", "as_run": ["The DFT code calculated the crystal as relaxed in r²SCAN, with no atom moved, in B3LYP, which has 20% exact exchange at every range, with parameters fitted to molecules."], "in_general": "Bands and any moments are made self-consistent in the hybrid from the ground state's magnetic order, with atoms held and without spin–orbit coupling. The less a crystal screens, the more exact exchange it needs. In our tests against 125 nonmagnetic solids' measured gaps, HSE06 was mostly nearer where PBE0 gave under 5 eV, which averaged 0.5 too wide. PBE0 was nearer above. Beyond 6.5 eV both fell short. The DFT code gives the levels and the moments, and our own scripts find the band edges among them."}, "notes": ["The DFT code calculated the crystal as relaxed in r²SCAN, with no atom moved, in B3LYP, which has 20% exact exchange at every range, with parameters fitted to molecules."], "values": {"band_gap_by_B3LYP_in_eV": 1.72}, "structure": {"cell": {"a": 8.017, "b": 10.604, "c": 6.829}, "sites": [["Cu", "4c", 0.209, 0.25, 0.0532], ["Cu", "8d", 0.1034, 0.0508, 0.2269], ["Sb", "4c", 0.2472, 0.25, 0.6165], ["Se", "4c", 0.0089, 0.25, 0.3555], ["Se", "8d", 0.1576, 0.0598, 0.8449]], "relaxed_in": "r²SCAN", "starting_structure": "a measured one from the Crystallography Open Database"}, "notes_on_the_results": {"notes": ["Band gap (B3LYP): 1.72 eV, indirect, from Γ to a point near k = (0, 0.23, 0.27). At their nearest, the two edges' k-points lie 0.28 Å⁻¹ apart. The least direct gap is 1.90 eV, at a point near k = (0.16, 0, 0). r²SCAN's own gap is 0.73 eV, from Γ to the zone-boundary point k = (0, 0.5, 0.5), and its least direct gap is 0.89 eV. Here k is in the reciprocal axes of the conventional cell."]}, "run_times": {"this_calculation": ["B3LYP single point (28 atoms, 36 k-points): 67 s on 32 vCPUs (AMD EPYC).", "B3LYP single point with band energies (28 atoms, 36 k-points, bands at 8 k-points): 3.3 min on 32 vCPUs (Intel Xeon).", "Together these used 2.4 vCPU-hours."]}}